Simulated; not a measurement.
{"formula": "LuWO4Cl", "space_group": "C2/m", "property": "relaxed structure and formation energy", "method": {"name": "r²SCAN", "program": "dft", "known_error": "On oxides and halides in our tests, it missed measured formation enthalpies by 0.07 eV per atom and volumes by 1% on average. Its competing phases and elements may have used any of our builds. Put on one zero, their energies agreed within 0.13 meV per atom in nine of ten, but about one magnetic run in fifty ended in another state."}, "notes": ["A learned potential took the relaxation's first steps, and DFT finished it. No distortion of lower symmetry was looked for, except any that an order of spins or orbitals brings, so the crystal may be unstable against one.", "The values with spin–orbit coupling rest on a further run, with no atom moved. All the others leave it out.", "The hull is built from a list of measured and predicted phases of these elements, in the same method. Most of those were relaxed by a learned potential and then loosely by DFT, which in a few left the potential's cell as it was.", "In our tests the cohesive energies of 22 transition metals missed by 0.4 eV per atom on average, and a compound carries its elements' errors in proportion.", "A label such as O1 counts that element's sites, in the structure's order.", "The formation energy is relative to hcp Lu (ferromagnetic in r²SCAN, unlike the real metal; the moments lower that metal by about 25 meV per Lu atom), bcc W, O₂ molecules and Cl₂ molecules.", "In a wide-gap oxide of Ti, V, Nb, Ta, Mo or W, the gap in r²SCAN is typically 0 to 15% below the measured edge of absorption, by our tests."], "values": {"formation_energy_eV_per_atom": -2.794, "energy_above_hull_meV_per_atom": 5, "cohesive_energy_eV_per_atom": 6.36, "band_gap_eV": 3.62, "gap_is_direct": false, "least_direct_gap_eV": 3.97, "density_g_per_cm3": 6.49, "volume_Å3_per_atom": 16.75, "magnetic_order": "none", "formation_energy_with_spin_orbit_eV_per_atom": -2.784, "band_gap_with_spin_orbit_eV": 3.59, "least_direct_gap_with_spin_orbit_eV": 3.92, "dimensions_of_bonding": 3, "is_polar": false, "nearest_neighbours_Å": {"W–O": 1.75, "Lu–O": 2.23, "Lu–Cl": 2.66}, "neighbours": {"Lu": "6 O (3 at 2.23, 1 at 2.25 and 2 at 2.62 Å) and 2 Cl at 2.66 and 2.72 Å [LuO₆Cl₂ triangular dodecahedron]", "W": "4 O (1 at 1.75, 1 at 1.77 and 2 at 1.79 Å) [WO₄ tetrahedron, angles 101 to 112°]", "O1": "1 W at 1.75 Å and 1 Lu at 2.25 Å", "O2": "1 W at 1.77 Å and 1 Lu at 2.23 Å", "O3": "1 W at 1.79 Å and 2 Lu at 2.23 and 2.62 Å", "Cl": "2 Lu at 2.66 and 2.72 Å (106° apart)"}, "shortest_distances_of_other_pairs_Å": {"Lu–W": 3.33, "W–W": 3.82}, "lowest_mixture_of_other_formulas": [{"formula": "Lu2W3O12", "space_group": "C2/c", "share_of_atoms": 0.809, "formation_energy_eV_per_atom": -2.831, "structure_is_from": "the Materials Project"}, {"formula": "LuCl3", "space_group": "C2/m", "share_of_atoms": 0.191, "formation_energy_eV_per_atom": -2.568, "structure_is_from": "Alexandria"}], "energy_above_that_mixture_meV_per_atom": -13}, "structure": {"cell": {"a": 10.138, "b": 7.152, "c": 6.802, "beta": 108.02}, "sites": [["Lu", "4i", 0.2224, 0, 0.1152], ["W", "4i", 0.3633, 0, 0.7336], ["O", "4i", 0.2976, 0, 0.4628], ["O", "4i", 0.4532, 0, 0.1903], ["O", "8j", 0.2019, 0.306, 0.1578], ["Cl", "4i", 0.0104, 0, 0.7668]], "relaxed_in": "r²SCAN", "before_relaxation": {"source": "a calculated one from the Open Quantum Materials Database", "space_group": "C2/m", "cell": {"a": 10.071, "b": 7.122, "c": 6.774, "beta": 107.82}, "sites": [["Lu", "4i", 0.2209, 0, 0.1126], ["W", "4i", 0.3628, 0, 0.731], ["O", "4i", 0.2914, 0, 0.4575], ["O", "4i", 0.4514, 0, 0.1983], ["O", "8j", 0.2009, 0.3041, 0.1542], ["Cl", "4i", 0.0113, 0, 0.7658]]}}, "notes_on_the_results": {"notes": ["Through its 6 O and 2 Cl, Lu shares edges with 3 Lu and 1 W, and corners with 4 W. Through its 4 O, W shares an edge with 1 Lu, and corners with 4 Lu.", "The crystal lies 5 meV per atom above another structure of this formula, one from the Materials Project in space group P-1. That structure has a formation energy of −2.799 eV per atom and 16.9 Å³ per atom, and is listed with 14 atoms in its primitive cell. On its own mesh of k-points, that structure's gap is 3.9 eV in r²SCAN. The Materials Project or the COD lists a sample in that space group.", "No moments survive from a start with parallel spins.", "The band gap is indirect, from the zone-boundary point k = (0.5, 0.5, 0) to the zone-boundary point k = (0, 0, 0.5). The least direct gap lies at a point near k = (0.01, 0, 0.08). Here k is in the reciprocal axes of the conventional cell."]}, "run_times": {"relaxation_and_ground_state": ["The learned potential PET-MAD, first guess at the structure, which DFT may not use (14 atoms): 13 s on 4 vCPUs (AMD EPYC).", "r²SCAN single point, 2 runs (14 atoms): 6 s (24 k-points) and 30 s (48 k-points, spin-polarised) on 4 vCPUs.", "r²SCAN single point (14 atoms, 180 k-points): 8 s on 16 vCPUs (Intel Xeon).", "r²SCAN relaxation (14 atoms, 48 k-points, 6 steps): 8 s on 16 vCPUs (AMD EPYC).", "r²SCAN single point with band energies, 2 runs (14 atoms, 48 k-points): 9 s (bands at 107 k-points) and 13 s (bands at 59 k-points) on 16 vCPUs (Intel Xeon).", "r²SCAN single point with band energies (14 atoms, 48 k-points, bands at 21 k-points): 15 s on 4 vCPUs (AMD EPYC).", "r²SCAN+SOC single point with band energies (14 atoms, 24 k-points, bands at 12 k-points): 11 s on 16 vCPUs (Intel Xeon).", "Together these used 17 vCPU-minutes."]}}